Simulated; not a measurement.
{"series": "Loss of an alkene from NEtMe in Hf(NEtMe)Z3, in the gas", "what_changes": "the ligand Z, which stays", "about": "These values are gathered from the members' own records, and the series may have further members that aren't given here. A pair of members is compared in the methods that have both. The methods disagree on it if two put it in opposite orders, each by more than any stated margin, and it's otherwise too close to tell if one is within that margin. Signs are counted likewise. A percentage is null where the mean size is within the margin. Agreement between methods doesn't show that they're right.", "quantities": [{"quantity": "the reaction's enthalpy at 298 K, in kJ/mol", "methods_and_checks": ["Single points, in Gaussian bases, on PBE0-D3(BJ) structures, with shared vibrational and spin–orbit terms. CCSD(T) is in a triple-zeta basis, with MP2's correction to quadruple zeta. A member may never have been made. The check that follows covers only the members that are marked as within it. On 16 measured enthalpies of reductive elimination (of H2, CH4, SiH4 or a halogen, mostly from groups 13 and 14), ωB97M-V is off by a mean of 11 kJ/mol (3.7%), and passes the marks that were set beforehand."], "members": [{"member": "HfCl3(NEtMe) (Z = Cl)", "ωB97M-V": 85.4, "PBE0-D3(BJ)": 99.6, "r²SCAN-D4": 90.8, "ωB97M(2)": 91.4, "CCSD(T)": 85.0}, {"member": "Hf(NMe2)3(NEtMe) (Z = NMe2, dimethylamido)", "ωB97M-V": 86.5, "PBE0-D3(BJ)": 99.2, "r²SCAN-D4": 90.6, "ωB97M(2)": 90.5, "CCSD(T)": 84.2}, {"member": "Hf(NEtMe)4 (Z = NEtMe, ethylmethylamido)", "ωB97M-V": 77.0, "PBE0-D3(BJ)": 91.9, "r²SCAN-D4": 80.5, "ωB97M(2)": 80.7}, {"member": "Hf(NEtMe)(OMe)3 (Z = OMe, methoxo)", "ωB97M-V": 83.9, "PBE0-D3(BJ)": 97.1, "r²SCAN-D4": 89.2, "ωB97M(2)": 87.9, "CCSD(T)": 81.7}], "agreement": {"margin": 4.0, "all methods": {"on_each_member's_sign": {"agree": 4, "disagree": 0}, "on_each_pair's_order": {"agree": 3, "disagree": 0, "too_close_to_tell": 3}}, "PBE0-D3(BJ) against ωB97M-V": {"on_each_member's_sign": {"agree": 4, "disagree": 0}, "on_each_pair's_order": {"agree": 3, "disagree": 0, "too_close_to_tell": 3}, "mean_difference": 13.7, "mean_absolute_difference_as_percent_of_the_mean_size": 16.5, "mean_absolute_difference_in_changes_between_members_as_percent_of_their_mean_size": 25.3}, "r²SCAN-D4 against ωB97M-V": {"on_each_member's_sign": {"agree": 4, "disagree": 0}, "on_each_pair's_order": {"agree": 3, "disagree": 0, "too_close_to_tell": 3}, "mean_difference": 4.57, "mean_absolute_difference_as_percent_of_the_mean_size": 5.5, "mean_absolute_difference_in_changes_between_members_as_percent_of_their_mean_size": 23.0}, "ωB97M(2) against ωB97M-V": {"on_each_member's_sign": {"agree": 4, "disagree": 0}, "on_each_pair's_order": {"agree": 3, "disagree": 0, "too_close_to_tell": 3}, "mean_difference": 4.43, "mean_absolute_difference_as_percent_of_the_mean_size": 5.3, "mean_absolute_difference_in_changes_between_members_as_percent_of_their_mean_size": 23.0}, "CCSD(T) against ωB97M-V": {"on_each_member's_sign": {"agree": 3, "disagree": 0}, "on_each_pair's_order": {"agree": 0, "disagree": 0, "too_close_to_tell": 3}, "mean_difference": -1.63, "mean_absolute_difference_as_percent_of_the_mean_size": 1.9, "mean_absolute_difference_in_changes_between_members_as_percent_of_their_mean_size": null}}}, {"quantity": "the saddle point's enthalpy over the separate reactants at 298 K, in kJ/mol", "methods_and_checks": ["Single points, in Gaussian bases, on PBE0-D3(BJ) structures, with shared vibrational and spin–orbit terms. CCSD(T) is in a triple-zeta basis, with MP2's correction to quadruple zeta. A member may never have been made. The check that follows covers only the members that are marked as within it. A check on 9 measured activation energies (of β-hydride elimination from alkyls of B, Al and Ga, and of the decay of SiH4, Si2H6 and GeH4) missed its marks, as only 5 gave a saddle in PBE0. With ωB97M-V added for such saddles, 9 of the same cases give one, and ωB97M-V is off by a mean of 10 kJ/mol (6.3%), and most on Si2H6, whose saddle lies under its products. Its changes between like molecules are 83% off, and too few are clear for a verdict."], "members": [{"member": "HfCl3(NEtMe) (Z = Cl)", "ωB97M-V": 328.5, "PBE0-D3(BJ)": 318.0, "r²SCAN-D4": 307.4, "ωB97M(2)": 330.1, "CCSD(T)": 327.8}, {"member": "Hf(NMe2)3(NEtMe) (Z = NMe2, dimethylamido)", "ωB97M-V": 277.8, "PBE0-D3(BJ)": 270.6, "r²SCAN-D4": 266.6, "ωB97M(2)": 278.2, "CCSD(T)": 276.0}, {"member": "Hf(NEtMe)4 (Z = NEtMe, ethylmethylamido)", "ωB97M-V": 273.7, "PBE0-D3(BJ)": 266.6, "r²SCAN-D4": 261.9, "ωB97M(2)": 273.9}, {"member": "Hf(NEtMe)(OMe)3 (Z = OMe, methoxo)", "ωB97M-V": 279.9, "PBE0-D3(BJ)": 274.1, "r²SCAN-D4": 269.5, "ωB97M(2)": 280.6, "CCSD(T)": 278.4}], "agreement": {"margin": 4.0, "all methods": {"on_each_member's_sign": {"agree": 4, "disagree": 0}, "on_each_pair's_order": {"agree": 4, "disagree": 0, "too_close_to_tell": 2}}, "PBE0-D3(BJ) against ωB97M-V": {"on_each_member's_sign": {"agree": 4, "disagree": 0}, "on_each_pair's_order": {"agree": 4, "disagree": 0, "too_close_to_tell": 2}, "mean_difference": -7.65, "mean_absolute_difference_as_percent_of_the_mean_size": 2.6, "mean_absolute_difference_in_changes_between_members_as_percent_of_their_mean_size": 8.5}, "r²SCAN-D4 against ωB97M-V": {"on_each_member's_sign": {"agree": 4, "disagree": 0}, "on_each_pair's_order": {"agree": 5, "disagree": 0, "too_close_to_tell": 1}, "mean_difference": -13.6, "mean_absolute_difference_as_percent_of_the_mean_size": 4.7, "mean_absolute_difference_in_changes_between_members_as_percent_of_their_mean_size": 19.6}, "ωB97M(2) against ωB97M-V": {"on_each_member's_sign": {"agree": 4, "disagree": 0}, "on_each_pair's_order": {"agree": 5, "disagree": 0, "too_close_to_tell": 1}, "mean_difference": 0.725, "mean_absolute_difference_as_percent_of_the_mean_size": 0.3, "mean_absolute_difference_in_changes_between_members_as_percent_of_their_mean_size": 2.7}, "CCSD(T) against ωB97M-V": {"on_each_member's_sign": {"agree": 3, "disagree": 0}, "on_each_pair's_order": {"agree": 2, "disagree": 0, "too_close_to_tell": 1}, "mean_difference": -1.33, "mean_absolute_difference_as_percent_of_the_mean_size": 0.5, "mean_absolute_difference_in_changes_between_members_as_percent_of_their_mean_size": 2.2}}}]}